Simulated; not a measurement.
{"formula": "Mg2NiGa", "space_group": "P6_3/mmc", "property": "Bader charges", "method": {"name": "r²SCAN, with Bader's analysis of the density", "program": "our DFT code", "known_error": "In our tests on over 100 crystals, our DFT code's and VASP's mean charges of an element differed by 0.01 e in the median, and by about 0.3 e at most, in perchlorates, where our DFT code's match a calculation with all the electrons."}, "notes": ["A Bader charge is not an oxidation state: in a salt it's usually smaller, and in an alloy it also counts how the atoms share the space.", "Our own script averages the atoms' charges, and gives any maximum of the density on a bond between two like atoms of a non-metal or metalloid to those atoms.", "Electrons between the atoms, as in an electride, count as an atom's unless the density has a maximum there."], "values": {"mean_charges_e": {"Mg": 1.48, "Ni": -2.18, "Ga": -0.77}, "mean_basin_volumes_Å3": {"Mg": 6.9, "Ni": 28.9, "Ga": 23.3}}, "structure": {"cell": {"a": 4.203, "c": 8.63}, "sites": [["Mg", "4f", "1/3", "2/3", 0.5859], ["Ni", "2c", "1/3", "2/3", 0.25], ["Ga", "2b", 0, 0, 0.25]], "relaxed_in": "r²SCAN", "starting_structure": "a calculated one from the Alexandria database"}, "ground_state": {"method": "r²SCAN", "program": "our DFT code", "energy_above_hull_meV_per_atom": 30, "magnetic_order": "none"}, "run_times": {"this_property": ["Our DFT code, r²SCAN single point with Bader charges (8 atoms, 864 k-points): 17 s on 4 vCPUs (AMD EPYC)."]}}